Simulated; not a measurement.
{"formula": "La4CuAl3", "space_group": "P4/mmm", "property": "optical response and colour of a metal", "method": {"name": "r²SCAN", "program": "dft", "known_error": "In our tests on 21 metals, its reflectance near 633 nm missed the measured one by 4 percentage points in the median, but by 19 to 28 in copper, TiN and AuAl₂, and in an earlier test by 38 in VN."}, "notes": ["The spectrum is that of independent particles, without local fields or spin–orbit coupling. The free electrons' damping isn't calculated, but taken as 0.1 eV. The transitions between bands are smeared by 0.1 eV, and their lifetimes, which would smooth peaks and dips, are left out.", "A reflectance is a flat surface's at normal incidence, and the colour is that of its mirror reflection in daylight. They and ε are means over polarisations. The film is free-standing and has that mean ε, and the sunlight is AM1.5G. The sphere is far smaller than the wavelength, and a value for a range is a mean over photon energy.", "r²SCAN misplaces the f levels of La, so the transitions from or to them are unreliable.", "The lowest plasmon is taken as the first energy at which ε₁ rises through zero with an ε₂ under 2, or under 5 if that zero is sharp. The strongest peak of energy loss can lie far higher. Over 8 eV ε₁ often grazes zero, so the plasmon can be many eV wide, and another zero could have counted. Its energy hasn't been tested against measurement."], "values": {"unscreened_plasma_energy_of_free_electrons_eV": 3.43, "least_unscreened_plasma_energy_over_polarisations_eV": 3.33, "polarisation_of_plasmon_and_onset": "none, as they are those of the mean ε", "lowest_plasmon_eV": 11.89, "interband_onset_eV": null, "reflectance_percent": {"450 nm": 63, "550 nm": 61, "633 nm": 61, "650 nm": 61}, "permittivity_at_633_nm": {"ε1": -4.1, "ε2": 27}, "interband_ε2": {"0.5 eV": 35, "0.75 eV": 36, "1 eV": 39, "1.25 eV": 32, "1.5 eV": 30, "2 eV": 26, "3 eV": 10, "5 eV": 5.8}, "plasmonic_quality_−ε1/ε2_at_633_nm": 0.15, "colour_CIELAB": {"L*": 83, "a*": 0, "b*": -1, "C*": 1}, "sunlight_absorbed_by_an_opaque_piece_percent": 39, "daylight_through_a_10_nm_film_percent": 18, "width_of_hyperbolic_range_eV": 0.0, "absorption_of_a_small_sphere_in_water_um2_per_um3": {"400 to 700 nm": 15, "700 to 1350 nm": 4.2}, "mean_interband_ε2_from_800_to_2500_nm": 34}, "structure": {"cell": {"a": 3.661, "c": 15.995}, "sites": [["La", "2g", 0, 0, 0.1159], ["La", "2g", 0, 0, 0.3713], ["Cu", "1c", 0.5, 0.5, 0], ["Al", "1d", 0.5, 0.5, 0.5], ["Al", "2h", 0.5, 0.5, 0.241]], "relaxed_in": "r²SCAN", "starting_structure": "a guess, made by putting other elements into a known structure and scaling its cell"}, "ground_state": {"method": "r²SCAN", "program": "dft", "energy_above_hull_meV_per_atom": 88, "magnetic_order": "none"}, "notes_on_the_results": {"notes": ["The free electrons' plasma energy is 3.43 eV (3.3 across c and 3.6 along c). The mean ε₁ first rises through zero at 0.58 eV, but with an ε₂ of 40 that is too damped to count as a plasmon. The lowest zero that is sharp, or has little loss, is the plasmon at 11.89 eV.", "The mean ε₂ of the transitions between bands is already over 1 at 0.3 eV, the lowest energy that is looked at, so no onset is given. A clear window, in which it stays under 1 just above the plasmon, is looked for only where the plasmon lies under 5 eV.", "The absorption of a small sphere of it in water has no strong, clear peak between 0.5 and 5 eV, but rises to 80 μm² per μm³ by 5 eV. The sphere's plasmon needs ε₁ near −3.5 and a small ε₂.", "From 0.53 eV to 1.02 eV, ε₁ is negative for one polarisation and positive for another, and that is the widest of several such stretches. But to count as hyperbolic it has to be larger in size than ε₂ in both, and no such range is 0.05 eV wide. Within that stretch it comes nearest at 0.59 eV, where ε is 9.1 + 33i across c and −15 + 52i along c."]}, "run_times": {"this_property": ["r²SCAN single point with independent-particle optics (8 atoms, 288 k-points, 146 bands, k·p interpolation between the k-points): 1.7 min on 4 vCPUs (Intel Xeon)."]}}